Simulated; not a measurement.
{"formula": "Ni6In2C", "space_group": "P4/mmm", "property": "optical response and colour of a metal", "method": {"name": "r²SCAN", "program": "dft", "known_error": "In our tests on 21 metals, its reflectance near 633 nm missed the measured one by 4 percentage points in the median, but by 19 to 28 in copper, TiN and AuAl₂, and in an earlier test by 38 in VN."}, "notes": ["The spectrum is that of independent particles, without local fields or spin–orbit coupling. The free electrons' damping isn't calculated, but taken as 0.1 eV. The transitions between bands are smeared by 0.1 eV, and their lifetimes, which would smooth peaks and dips, are left out.", "A reflectance is a flat surface's at normal incidence, and the colour is that of its mirror reflection in daylight. They and ε are means over polarisations. The film is free-standing and has that mean ε, and the sunlight is AM1.5G. The sphere is far smaller than the wavelength, and a value for a range is a mean over photon energy.", "These are the figures of the magnetic order that is given, and can change much with that order. The plasma energy and colour can be far off if the moments are false.", "The lowest plasmon is taken as the first energy at which ε₁ rises through zero with an ε₂ under 2, or under 5 if that zero is sharp. The strongest peak of energy loss can lie far higher. Over 8 eV ε₁ often grazes zero, so the plasmon can be many eV wide, and another zero could have counted. Its energy hasn't been tested against measurement."], "caution": "The crystal's structure or ground state is in some doubt; see the notes after the results.", "values": {"unscreened_plasma_energy_of_free_electrons_eV": 3.36, "least_unscreened_plasma_energy_over_polarisations_eV": 3.07, "polarisation_of_plasmon_and_onset": "across c", "lowest_plasmon_eV": 14.93, "interband_onset_eV": null, "reflectance_percent": {"450 nm": 39, "550 nm": 50, "633 nm": 55, "650 nm": 56}, "permittivity_at_633_nm": {"ε1": -3.8, "ε2": 14}, "interband_ε2": {"0.5 eV": 67, "0.75 eV": 58, "1 eV": 46, "1.25 eV": 30, "1.5 eV": 20, "2 eV": 13, "3 eV": 8.8, "5 eV": 10}, "plasmonic_quality_−ε1/ε2_at_633_nm": 0.28, "colour_CIELAB": {"L*": 76, "a*": 0, "b*": 12, "C*": 12}, "sunlight_absorbed_by_an_opaque_piece_percent": 42, "daylight_through_a_10_nm_film_percent": 35, "width_of_hyperbolic_range_eV": 0.0, "absorption_of_a_small_sphere_in_water_um2_per_um3": {"400 to 700 nm": 22, "700 to 1350 nm": 5.7}, "mean_interband_ε2_from_800_to_2500_nm": 42}, "structure": {"cell": {"a": 3.81, "c": 7.398}, "sites": [["Ni", "2e", 0, 0.5, 0.5], ["Ni", "2f", 0, 0.5, 0], ["Ni", "2g", 0, 0, 0.254], ["In", "2h", 0.5, 0.5, 0.2603], ["C", "1a", 0, 0, 0]], "relaxed_in": "r²SCAN", "starting_structure": "a calculated one from the Materials Project"}, "ground_state": {"method": "r²SCAN", "program": "dft", "energy_above_hull_meV_per_atom": 50, "magnetic_order": "ferromagnetic", "kind_of_order_is_decided_in_this_method": false}, "notes_on_the_results": {"notes": ["The free electrons' plasma energy is 3.36 eV (3.5 across c and 3.1 along c). The plasmon is given for light polarised across c, where the crystal conducts best. That polarisation's ε₁ first rises through zero at 2.71 eV, but with an ε₂ of 9.0 that is too damped to count as a plasmon. The lowest zero that is sharp, or has little loss, is the plasmon at 14.93 eV.", "Up to 8 eV, the mean ε₂ of the transitions between bands has a local peak of 11 at 4.9 eV. For light polarised across c, the ε₂ of the transitions between bands is already over 1 at 0.3 eV, the lowest energy that is looked at, so no onset is given. A clear window, in which it stays under 1 just above the plasmon, is looked for only where the plasmon lies under 5 eV.", "At 633 nm, by axis, ε is −1.1 + 15i across c and −9.3 + 12i along c. Depending on the polarisation, it reflects 50% across c and 65% along c, a contrast of 15 points.", "The absorption of a small sphere of it in water has no strong, clear peak between 0.5 and 5 eV, but rises to 48 μm² per μm³ by 5 eV. The sphere's plasmon needs ε₁ near −3.5 and a small ε₂.", "From 0.49 eV to 0.89 eV, ε₁ is negative for one polarisation and positive for another, and that is the widest of several such stretches. But to count as hyperbolic it has to be larger in size than ε₂ in both, and no such range is 0.05 eV wide. Within that stretch it comes nearest at 0.62 eV, where ε is −28 + 58i across c and 24 + 52i along c.", "The remaining notes are on the crystal's structure and ground state.", "The crystal lies 50 meV per atom above another structure of this formula, one built by analogy with a form of Ni₆In₂N, in space group Fm-3m.", "The magnetic order is undecided, since the lowest states are too close to rank with confidence. DFT often gives a metal weak moments that the real one lacks, so this one's may not be real."]}, "run_times": {"this_property": ["r²SCAN single point with independent-particle optics (9 atoms, 810 k-points, 405-point k-mesh for the optics, 138 bands, k·p interpolation between the k-points, spin-polarised): 3.2 min on 4 vCPUs (AMD EPYC)."]}}